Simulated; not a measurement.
{"formula": "Sr2NiIr3Sn4", "space_group": "P-4m2", "property": "optical response and colour of a metal", "method": {"name": "r²SCAN", "program": "dft", "known_error": "In our tests on 21 metals, its reflectance near 633 nm missed the measured one by 4 percentage points in the median, but by 19 to 28 in copper, TiN and AuAl₂, and in an earlier test by 38 in VN."}, "notes": ["The spectrum is that of independent particles, without local fields or spin–orbit coupling. The free electrons' damping isn't calculated, but taken as 0.1 eV. The transitions between bands are smeared by 0.1 eV, and their lifetimes, which would smooth peaks and dips, are left out.", "A reflectance is a flat surface's at normal incidence, and the colour is that of its mirror reflection in daylight. They and ε are means over polarisations. The film is free-standing and has that mean ε, and the sunlight is AM1.5G. The sphere is far smaller than the wavelength, and a value for a range is a mean over photon energy.", "The lowest plasmon is taken as the first energy at which ε₁ rises through zero with an ε₂ under 2, or under 5 if that zero is sharp. The strongest peak of energy loss can lie far higher. Over 8 eV ε₁ often grazes zero, so the plasmon can be many eV wide, and another zero could have counted. Its energy hasn't been tested against measurement."], "structure": {"cell": {"a": 4.562, "c": 10.635}, "sites": [["Sr", "2g", 0, 0.5, 0.2429], ["Ni", "1a", 0, 0, 0], ["Ir", "1b", 0.5, 0.5, 0], ["Ir", "2g", 0, 0.5, 0.6312], ["Sn", "1c", 0.5, 0.5, 0.5], ["Sn", "1d", 0, 0, 0.5], ["Sn", "2g", 0, 0.5, 0.8798]], "relaxed_in": "r²SCAN", "starting_structure": "a calculated one from the Alexandria database"}, "values": {"unscreened_plasma_energy_of_free_electrons_eV": 3.66, "least_unscreened_plasma_energy_over_polarisations_eV": 2.06, "polarisation_of_plasmon_and_onset": "across c", "lowest_plasmon_eV": 12.83, "interband_onset_eV": null, "reflectance_percent": {"450 nm": 49, "550 nm": 56, "633 nm": 58, "650 nm": 58}, "permittivity_at_633_nm": {"ε1": -5.7, "ε2": 13}, "interband_ε2": {"0.5 eV": 77, "0.75 eV": 55, "1 eV": 38, "1.25 eV": 26, "1.5 eV": 20, "2 eV": 13, "3 eV": 7.3, "5 eV": 6.4}, "plasmonic_quality_−ε1/ε2_at_633_nm": 0.43, "colour_CIELAB": {"L*": 79, "a*": -2, "b*": 7, "C*": 7}, "sunlight_absorbed_by_an_opaque_piece_percent": 38, "daylight_through_a_10_nm_film_percent": 34, "width_of_hyperbolic_range_eV": 0.0, "absorption_of_a_small_sphere_in_water_um2_per_um3": {"400 to 700 nm": 27, "700 to 1350 nm": 5.8}, "mean_interband_ε2_from_800_to_2500_nm": 40}, "ground_state": {"method": "r²SCAN", "program": "dft", "energy_above_hull_meV_per_atom": 30, "magnetic_order": "none"}, "notes_on_the_results": {"notes": ["The free electrons' plasma energy is 3.66 eV (4.2 across c and 2.1 along c). The plasmon is given for light polarised across c, where the crystal conducts best. That polarisation's ε₁ first rises through zero at 3.79 eV, but with an ε₂ of 5.0 that is too damped to count as a plasmon. With such a loss a zero counts only if its width is under a fifth of its energy, and this one's width is 2.80 eV. The lowest zero that is sharp, or has little loss, is the plasmon at 12.83 eV.", "Up to 8 eV, the mean ε₂ of the transitions between bands has a local peak of 6.8 at 5.3 eV. For light polarised across c, the ε₂ of the transitions between bands is already over 1 at 0.3 eV, the lowest energy that is looked at, so no onset is given. A clear window, in which it stays under 1 just above the plasmon, is looked for only where the plasmon lies under 5 eV.", "At 633 nm, depending on the polarisation, it reflects 55% across c and 63% along c, a contrast of 8 points.", "Between 0.5 and 5 eV, a small sphere of it in water absorbs with its most prominent peak at 3.68 eV, where its cross-section for each volume is 54 μm² per μm³ and ε is −0.37 + 5.2i for the polarisation that absorbs most. The sphere's plasmon needs ε₁ near −3.5 and a small ε₂.", "From 5.27 eV to 5.83 eV, ε₁ is negative for one polarisation and positive for another, and that is the widest of several such stretches. But to count as hyperbolic it has to be larger in size than ε₂ in both, and no such range is 0.05 eV wide. Within that stretch it comes nearest at 5.52 eV, where ε is 2.3 + 6.8i across c and −0.81 + 6.1i along c."]}, "run_times": {"this_property": ["r²SCAN single point with independent-particle optics (10 atoms, 256 k-points, 128-point k-mesh for the optics, 170 bands, k·p interpolation between the k-points): 2.8 min on 4 vCPUs (AMD EPYC)."]}}